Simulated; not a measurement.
{"material": "amorphous As₂₀Sb₁₁Te₆₉", "family": "selector and phase-change alloys", "design": {"base": "Te", "second": "Sb", "second_percent": 11, "third": "As", "third_percent": 20, "fourth": null, "fourth_percent": 0}, "nominal_atomic_percent": {"As": 20.0, "Sb": 11.0, "Te": 69.0}, "method": "One cell of this glass, which learned potentials quenched from the melt and DFT then relaxed. One cell's values scatter about the glass's. The melts were cooled under a load, which was chosen to bring six trial glasses near their measured densities. So fast a quench leaves more disorder than a real glass has, and the composition may really crystallise or unmix. VASP then calculated the cells in r²SCAN+rVV10 at one k-point, without spin. A cell counts as relaxed if no force is over 0.15 eV/Å. A learned potential proposes how the ions follow a strain or a field, and directions in which it slides are pinned. That can leave one cell's modulus a fifth too high. The moduli are Voigt's averages, an upper bound. Neighbours are counted within 0.4 Å of the sum of their covalent radii but not across four-membered rings, and their means are over the atoms. The mean bond length averages each kind of bond's median. The formation energy is from the elements' crystals and molecules, whose runs had their own cutoff and k-meshes, with no correction. The electrons' responses are plain r²SCAN's. The spectrum is of independent electrons on a finer mesh, with the empty bands raised by HSE06's shift. Tauc's line is fitted where α is 100,000 to 400,000 per cm. The index is at 1550 nm, from that spectrum alone. The index leaves out the defects' absorption, below the Tauc gap or under 0.25 eV in r²SCAN. A nearly gapless cell's index can be a fifth from the others'.", "check_against_measurements": {"summary": "Against measurements on chalcogenide films and glasses, this method's mean error, and its root-mean-square error in a change, were: density 3% low and 4% (32 cases, and 1 with no value); Young's modulus 14% low and 20% (32 cases); index 7% high and 11% (18 cases); dielectric constant κ 4% high and 24% (8 cases, and 2 with no value); Tauc gap 22% low and 29% (27 cases). Over amorphous materials of all sorts, they were 1% high and 2% for 50 bond lengths, and 1% high and 13% for 53 coordination numbers. Between like materials the Tauc gap did no better than predicting no change. There were too few cases to judge dielectric constant κ. No formation energy or thermal conductivity was compared.", "properties": {"density": {"bar": "met", "least_change_taken_as_resolved": "10%"}, "Young's modulus": {"bar": "missed, with an error in a change of 20%, against a bar of 13% and 44% for predicting no change", "least_change_taken_as_resolved": "22%"}, "refractive index": {"bar": "missed, with an error in a change of 11%, against a bar of 3.5% and 22% for predicting no change", "least_change_taken_as_resolved": "13%"}, "mean bond length": {"bar": "missed, with an error in a change of 2.7% among films, against a bar of 2% and 22% for predicting no change", "least_change_taken_as_resolved": "4%"}, "mean coordination number": {"bar": "missed, with an error in a change of 13% (15% among films), against a bar of 10% and 69% for predicting no change", "least_change_taken_as_resolved": "17%"}}, "failed": {"Tauc gap, between like materials": "an error in a change of 29%, against a bar of 9% and 24% for predicting no change"}}, "atoms_in_the_cell": {"As": 21, "Sb": 11, "Te": 71}, "density_g_per_cm3": 5.659, "youngs_modulus_gpa": 22.45, "mean_coordination": 2.505, "mean_bond_length_angstrom": 2.79, "formation_energy_ev_per_atom": 0.086, "refractive_index": 4.907, "tauc_gap_ev": 0.642, "bulk_modulus_gpa": 17.89, "shear_modulus_gpa": 8.696, "hse06_gap_between_levels_at_gamma_ev": 0.725, "failures": ["It gave no response to a field. The electrons didn't reach self-consistency."], "structure_from_the_learned_potential": {"cubic_cell_side_angstrom": 14.964, "positions_angstrom": {"As": [[11.794, 11.366, 1.843], [0.55, 14.126, 1.075], [4.407, 6.442, 4.531], [10.59, 10.724, 5.299], [13.66, 7.114, 13.898], [10.358, 3.273, 10.874], [2.632, 13.319, 2.138], [13.08, 2.232, 8.496], [0.587, 8.772, 13.56], [2.502, 7.797, 1.139], [5.87, 9.071, 2.125], [4.411, 10.757, 3.16], [4.951, 10.427, 5.521], [13.571, 8.452, 8.404], [12.81, 11.491, 6.138], [12.778, 11.137, 14.521], [0.799, 8.796, 9.571], [0.579, 4.665, 14.829], [9.781, 8.145, 13.692], [12.965, 13.585, 14.065], [7.221, 1.074, 2.364]], "Sb": [[7.822, 6.661, 10.081], [3.869, 6.056, 7.579], [3.026, 14.164, 9.978], [1.775, 0.541, 5.272], [10.184, 13.802, 11.337], [5.808, 3.996, 4.709], [7.016, 1.357, 10.773], [5.569, 7.685, 13.347], [10.053, 3.011, 4.284], [8.113, 4.449, 14.116], [3.464, 13.26, 5.981]], "Te": [[10.138, 7.987, 8.806], [13.556, 9.838, 3.026], [14.948, 1.414, 2.258], [9.373, 6.474, 6.138], [6.282, 3.982, 7.55], [12.585, 2.108, 14.253], [5.231, 0.18, 8.012], [1.227, 12.76, 12.029], [4.277, 5.972, 1.835], [0.25, 6.428, 1.89], [6.15, 4.677, 12.048], [4.982, 1.707, 13.106], [12.709, 13.706, 2.704], [8.131, 10.41, 2.346], [11.582, 4.567, 0.314], [0.636, 2.827, 9.011], [12.141, 4.676, 8.623], [9.067, 1.82, 12.744], [9.181, 4.113, 7.627], [13.364, 13.95, 11.501], [11.739, 7.895, 0.58], [14.702, 8.243, 6.042], [4.8, 10.031, 14.852], [10.442, 10.991, 11.278], [6.495, 12.693, 8.39], [10.573, 14.634, 4.235], [7.479, 8.978, 11.672], [7.892, 7.208, 0.337], [8.924, 10.052, 7.257], [6.324, 8.086, 5.361], [2.895, 5.334, 13.863], [3.946, 11.442, 11.867], [13.418, 2.19, 5.852], [4.34, 14.143, 14.223], [11.542, 8.422, 4.5], [9.632, 10.839, 13.977], [3.113, 3.08, 6.18], [9.44, 13.384, 7.946], [12.118, 13.946, 6.746], [7.467, 1.292, 4.975], [7.129, 13.008, 2.338], [3.816, 0.428, 3.175], [10.349, 13.877, 14.246], [14.203, 4.906, 5.891], [2.31, 8.481, 7.122], [14.213, 10.077, 11.673], [0.463, 6.305, 10.354], [12.434, 7.813, 11.6], [5.395, 8.355, 8.529], [1.514, 4.598, 4.278], [8.356, 5.235, 3.714], [9.96, 5.705, 11.932], [6.224, 3.308, 1.374], [12.325, 4.475, 2.969], [9.373, 1.129, 8.735], [9.774, 1.49, 1.862], [1.979, 12.054, 8.05], [2.353, 9.133, 3.426], [1.19, 12.585, 4.265], [12.853, 3.227, 11.782], [7.221, 13.547, 11.383], [12.882, 11.015, 8.707], [2.057, 2.764, 0.914], [0.845, 0.033, 8.381], [3.142, 5.554, 10.327], [3.711, 8.726, 11.035], [7.006, 12.061, 5.573], [0.362, 10.725, 0.345], [1.427, 0.286, 13.785], [7.061, 13.425, 14.527], [2.864, 1.946, 11.235]]}}, "structure_relaxed_by_dft": {"cubic_cell_side_angstrom": 15.202, "positions_angstrom": {"As": [[11.964, 11.454, 2.091], [0.513, 14.314, 0.856], [4.489, 6.429, 4.522], [10.739, 10.829, 5.585], [13.657, 7.283, 14.514], [10.641, 3.333, 10.859], [2.649, 13.54, 1.999], [13.34, 2.419, 8.506], [0.423, 8.855, 14.043], [2.531, 7.71, 1.25], [5.971, 9.195, 2.212], [4.382, 10.754, 3.268], [5.086, 10.278, 5.609], [13.835, 8.744, 8.694], [12.912, 11.81, 6.419], [12.975, 11.454, 14.992], [0.825, 9.105, 9.922], [0.47, 4.811, 14.933], [9.926, 8.126, 13.967], [13.047, 13.891, 14.869], [7.456, 1.076, 2.518]], "Sb": [[8.257, 6.732, 10.048], [3.951, 6.544, 7.753], [3.13, 14.611, 10.031], [1.941, 0.531, 5.265], [10.38, 13.9, 11.809], [5.776, 3.916, 4.841], [7.342, 1.369, 10.824], [5.575, 7.896, 13.466], [10.325, 3.146, 4.169], [8.284, 4.414, 14.073], [3.583, 13.486, 5.959]], "Te": [[10.605, 8.108, 9.048], [13.84, 9.83, 2.974], [15.022, 1.302, 2.079], [9.955, 6.168, 5.768], [6.246, 4.225, 7.671], [12.79, 2.113, 14.176], [5.383, 0.047, 8.124], [1.153, 13.072, 12.265], [4.448, 5.981, 1.916], [0.305, 6.38, 1.993], [6.306, 4.72, 12.079], [5.138, 1.8, 13.226], [13.041, 13.644, 3.204], [8.071, 10.76, 2.568], [11.67, 4.458, 0.116], [0.632, 3.033, 8.976], [12.317, 4.824, 8.758], [9.423, 1.795, 12.789], [9.093, 4.51, 7.929], [13.592, 14.391, 12.373], [11.552, 8.178, 0.803], [15.046, 8.637, 6.368], [4.946, 10.179, 15.105], [10.598, 11.075, 11.321], [6.535, 12.709, 8.386], [10.814, 14.908, 4.344], [7.404, 9.23, 11.685], [7.889, 7.192, 0.154], [9.083, 9.954, 7.477], [6.496, 8.035, 5.233], [2.719, 5.61, 14.029], [3.965, 11.752, 12.36], [13.498, 2.378, 5.818], [4.385, 14.491, 14.442], [12.001, 8.623, 4.967], [8.991, 10.716, 13.614], [3.204, 3.052, 6.235], [9.516, 13.556, 8.195], [12.174, 14.224, 7.054], [7.791, 1.307, 5.127], [7.114, 13.369, 2.318], [3.722, 0.52, 2.945], [10.322, 13.472, 14.677], [14.509, 4.959, 5.738], [2.392, 9.025, 7.476], [14.335, 10.187, 12.122], [0.616, 6.518, 10.349], [12.67, 7.868, 12.095], [5.716, 8.53, 8.711], [1.61, 4.564, 4.237], [8.389, 5.188, 3.543], [10.177, 5.697, 12.056], [6.531, 3.388, 1.532], [12.572, 4.459, 2.724], [9.275, 1.098, 8.486], [10.018, 1.315, 1.889], [2.047, 12.45, 8.074], [2.353, 9.075, 3.56], [1.336, 12.8, 4.195], [13.123, 3.341, 11.756], [7.477, 13.835, 11.603], [13.138, 11.319, 8.982], [1.825, 2.774, 0.762], [0.911, 0.172, 8.517], [3.273, 5.864, 10.435], [3.752, 9.21, 11.23], [7.213, 11.855, 5.671], [0.281, 10.856, 0.568], [1.506, 0.305, 13.867], [7.194, 13.873, 14.716], [3.05, 2.112, 11.42]]}}, "run_times": ["melt and quench on a learned NEP in LAMMPS, and an anneal on PET-MAD-S 1.6, 6 runs (97 to 103 atoms): 638 to 1,300 s each on 4 vCPUs (AMD EPYC, Intel Xeon).", "r²SCAN+rVV10 relaxation in VASP, 6 runs (97 to 103 atoms): 1,471 to 3,612 s each on 16 vCPUs (AMD EPYC, Intel Xeon).", "a step, with no result, 4 runs: 91 to 5,357 s each on 16 vCPUs (AMD EPYC, Intel Xeon).", "r²SCAN+rVV10 elastic constants in VASP, 6 runs (97 to 103 atoms): 1,105 to 2,455 s each on 16 vCPUs (AMD EPYC, Intel Xeon).", "HSE06 levels in VASP, 4 runs (97 to 103 atoms): 236 to 299 s each on 16 vCPUs (AMD EPYC, Intel Xeon).", "r²SCAN optical spectrum in VASP, 4 runs (97 to 103 atoms): 757 to 1,193 s each on 16 vCPUs (AMD EPYC)."]}